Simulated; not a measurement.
{"material": "Fm-3m Yb(100) on I4/mcm Co₂B(211)", "family": "joints between two conductors", "design": {"substrate": "Co2B", "film": "Yb", "fit": 1}, "method": "Our DFT code. r²SCAN+rVV10 with PAW at 480 eV and a dipole correction, on two stoichiometric slabs that meet at one interface, in vacuum. Each slab is about 12 Å thick. The learned potential PET-MAD, with D3, thins the strained film, relaxes each slab's far face, and searches the placings of a few stored endings. It moves a magnetic metal, and some other magnets, only as a whole, and those thin as a usual metal does. For up to three pairs of endings, DFT then relaxes up to 6 Å on each side of the interface, with the rest of the film rigid, and the same atoms of each slab alone. The values are those of the pair with the highest work of separation less the cost of its two cuts, which is the potential's less what the bare slabs gain in DFT. The crystals were relaxed once beforehand in VASP's r²SCAN+rVV10, and PET-MAD ranked their faces.", "check_against_measurements": {"summary": "The works were compared with published values for 30 pairs. The 6 pairs of solid elements, whose values rest on estimated surface energies, were 0.27 J/m² off (root mean square), but the 24 of a metal on a carbide, nitride or boride, mostly measured as liquid drops and then raised by 28% (the median by which the solid metals' calculated surface energies exceed their liquids' measured surface tensions), were 1.3 J/m² too high on average, and their differences hardly beat predicting none (1.15 against 1.26 J/m²). The work functions of 41 faces, nearly all of elements, were 0.31 eV off, and 0.11 eV too low on average. Works between other compounds, and the distance, are unchecked. About a fifth of the library was added after this comparison: most of its magnets, ordered alloys and semimetals, every crystal of over 24 atoms, and those with Pr, Nd or a noble gas.", "properties": {"work of separation": {"bar": "missed, with an error in a change of 1.18 J/m², against a bar of 0.45 and 1.44 for predicting no change", "least_change_taken_as_resolved": "1.45 J/m²"}, "contact potential": {"bar": "missed, with an error in a change of 0.41 eV, against a bar of 0.30 and 0.82 for predicting no change", "least_change_taken_as_resolved": "0.45 eV"}}}, "no_result": "The electrons did not reach self-consistency.", "run_times": ["structure search with the learned potential PET-MAD and D3 (92 atoms): 110 s on 16 vCPUs (Intel Xeon).", "a step, with no result: 11,200 s on 16 vCPUs (AMD EPYC).", "r²SCAN+rVV10 relaxation of a slab in our DFT code (72 atoms): 280 s on 16 vCPUs (AMD EPYC).", "r²SCAN+rVV10 single point of a slab in our DFT code (72 atoms): 798 s on 16 vCPUs (AMD EPYC).", "r²SCAN+rVV10 relaxation of a slab in our DFT code (20 atoms): 543 s on 16 vCPUs (AMD EPYC).", "r²SCAN+rVV10 single point of a slab in our DFT code (20 atoms): 192 s on 16 vCPUs (AMD EPYC)."]}